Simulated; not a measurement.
{"formula": "Al2SbP", "space_group": "P-4m2", "property": "large polarons", "method": {"name": "r²SCAN+rVV10, by Fröhlich's model and Feynman's solution of it, from the band masses, the Born charges and the vibrations at Γ, with the response to a field in r²SCAN", "program": "dft", "known_error": "In our tests on six simple semiconductors and halides, the electrons' coupling lay within 20% of the value that follows from measurements in five (listed by Devreese, arXiv:cond-mat/0004497) and was half of it in CuCl (whose measured phonon we took from memory), and holes, edges of d or f bands and compounds of Pb, Bi or Po weren't tested."}, "notes": ["Spin–orbit coupling is left out. Where an edge is made of the levels of Sb, other than s levels, it can change that carrier's mass severalfold, and the other values change with the mass.", "Masses are in electron masses, at the polar phonons' energy from each band edge, and α is the Fröhlich coupling. The model leaves out short-range forces, which can trap a carrier whatever its α.", "The remaining notes are on the crystal's structure and ground state.", "Without spin–orbit coupling, a narrow gap in r²SCAN+rVV10 of a compound of Sb, Te, Hg or Tl can be too wide as well as too narrow.", "With spin–orbit coupling a gap in r²SCAN+rVV10 is usually too narrow, so it needn't be nearer the real one than the gap without."], "caution": "Some of these results are doubtful; see the notes after them.", "structure": {"cell": {"a": 4.101, "c": 5.823}, "sites": [["Al", "2g", 0, 0.5, 0.2778], ["Sb", "1a", 0, 0, 0], ["P", "1c", 0.5, 0.5, 0.5]], "relaxed_in": "r²SCAN+rVV10", "starting_structure": "a calculated one from the Alexandria database"}, "values": {"electron_frohlich_coupling": null, "electron_polaron_binding_meV": null, "electron_polaron_mass_m_e": null, "hole_frohlich_coupling": 0.205, "hole_polaron_binding_meV": 11, "hole_polaron_mass_m_e": 0.35, "mean_longitudinal_polar_phonon_meV": 52}, "ground_state": {"method": "r²SCAN+rVV10", "program": "dft", "energy_above_hull_meV_per_atom": 75, "magnetic_order": "none"}, "notes_on_the_results": {"notes": ["ε∞ is 8.91 and ε₀ is 10.8, and 1/ε∞ − 1/ε₀, as a mean over directions, is 0.0193. The longitudinal polar modes that screen most lie at about 52 meV.", "Electrons, at M: the conductivity mass is 0.27, and α uses ⟨√m⟩² = 0.28. Summed over the polar modes, α is 0.17, and with a mean phonon of 52 meV the length √(ħ/2mω) is 16.2 Å. The polaron is bound by 8.6 meV, and its mass is 0.28. None of these numbers for the electrons counts as a value, since in r²SCAN+rVV10 another valley at Γ, or a flat stretch of the band, lies within 0.05 eV of their edge, and the model leaves that out.", "Holes, at Γ: the conductivity mass is 0.34, and α uses ⟨√m⟩² = 0.43, over 2 bands. Summed over the polar modes, α is 0.20, and with a mean phonon of 52 meV the length √(ħ/2mω) is 13.2 Å. The polaron is bound by 10.6 meV, and its mass is 0.35. By direction and band, the masses run from about 0.11 to 2.8 or more, so one mass stands for them only roughly.", "With so narrow a calculated gap, ε∞ and a light band's mass can be far off, and the polarons' values with them."]}, "run_times": {"this_property": ["r²SCAN+rVV10 finite-difference Γ-point phonons with their ground state (4 atoms, 216 k-points): 17 s on 16 vCPUs (AMD EPYC).", "r²SCAN DFPT permittivity and Born charges with their ground state (4 atoms, 216 k-points, 1,000-point k-mesh for the density and further k-points of its own for the field's response): 81 s on 4 vCPUs (AMD EPYC).", "r²SCAN+rVV10 single point with band energies, 4 runs (4 atoms, 216 k-points): from 5 s (bands at 3 k-points) to 10 s (bands at 49 k-points) on 4 vCPUs (AMD EPYC), summing to 31 s.", "Together these used 12 vCPU-minutes."]}}